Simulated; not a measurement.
{"formula": "Na5InBr6", "space_group": "C2/m", "property": "relaxed structure and formation energy", "method": {"name": "r²SCAN+rVV10", "program": "dft"}, "notes": ["A learned potential took the relaxation's first steps, and DFT finished it. No distortion of lower symmetry was looked for, except any that an order of spins or orbitals brings, so the crystal may be unstable against one.", "The hull is built from a list of measured and predicted phases of these elements, in the same method. Most of those were relaxed by a learned potential and then loosely by DFT, which in a few left the potential's cell as it was.", "A label such as Na1 counts that element's sites, in the structure's order.", "The formation energy is relative to bcc Na, fcc In and solid Br₂.", "Our list of phases has no other structure of this formula, so none was compared.", "The gap of a halide in r²SCAN+rVV10 is typically 25 to 35% too narrow, by our tests."], "values": {"formation_energy_eV_per_atom": -1.592, "energy_above_hull_meV_per_atom": 31, "cohesive_energy_eV_per_atom": 3.03, "band_gap_eV": 3.45, "gap_is_direct": false, "least_direct_gap_eV": 3.46, "density_g_per_cm3": 3.57, "volume_Å3_per_atom": 27.51, "magnetic_order": "none", "dimensions_of_bonding": 3, "is_polar": false, "nearest_neighbours_Å": {"Na–Br": 2.85, "In–Br": 3.18}, "neighbours": {"Na1": "6 Br (2 at 2.85 and 4 at 3.04 Å) [NaBr₆ octahedron, angles 84 to 96°]", "Na2": "6 Br (2 at 2.90, 2 at 2.98 and 2 at 3.06 Å) [NaBr₆ octahedron, angles 86 to 97°]", "Na3": "6 Br (4 at 2.99 and 2 at 3.03 Å) [NaBr₆ octahedron, angles 87 to 97°]", "In": "6 Br (4 at 3.18 and 2 at 3.19 Å) [InBr₆ octahedron]", "Br1": "5 Na (1 at 2.85, 2 at 2.98 and 2 at 3.03 Å) and 1 In at 3.19 Å", "Br2": "5 Na at 2.90 to 3.06 Å and 1 In at 3.18 Å"}, "lowest_mixture_of_other_formulas": [{"formula": "NaBr", "space_group": "Fm-3m", "share_of_atoms": 0.833, "formation_energy_eV_per_atom": -1.8, "structure_is_from": "the Materials Project"}, {"formula": "InBr", "space_group": "Cmcm", "share_of_atoms": 0.167, "formation_energy_eV_per_atom": -0.741, "structure_is_from": "the Materials Project"}], "energy_above_that_mixture_meV_per_atom": 31}, "structure": {"cell": {"a": 7.413, "b": 12.821, "c": 7.378, "beta": 109.71}, "sites": [["Na", "2a", 0, 0, 0], ["Na", "4g", 0, 0.3385, 0], ["Na", "4h", 0, 0.1681, 0.5], ["In", "2d", 0, 0.5, 0.5], ["Br", "4i", 0.2348, 0, 0.763], ["Br", "8j", 0.2357, 0.1769, 0.241]], "relaxed_in": "r²SCAN+rVV10", "before_relaxation": {"source": "a calculated one from the Alexandria database", "space_group": "C2/m", "cell": {"a": 7.568, "b": 13.097, "c": 7.545, "beta": 109.7}, "sites": [["Na", "2a", 0, 0, 0], ["Na", "4g", 0, 0.3366, 0], ["Na", "4h", 0, 0.1681, 0.5], ["In", "2d", 0, 0.5, 0.5], ["Br", "4i", 0.2368, 0, 0.7641], ["Br", "8j", 0.2367, 0.1763, 0.2428]]}}, "notes_on_the_results": {"notes": ["Through their 6 Br, Na1 and Na2 each share edges with 10 Na and 2 In, and corners with 4 Na (Na–Br–Na 173°) and 2 In. Through its 6 Br, Na3 shares edges with 9 Na and 3 In, and corners with 6 Na (Na–Br–Na 173°). Through its 6 Br, In shares edges with 12 Na, and corners with 6 Na.", "The relaxed crystal is itself among the listed phases, one from Alexandria.", "No moments survive from a start with parallel spins.", "The band gap is indirect, from a point near k = (0.24, 0, 0.28) to the zone-boundary point k = (0, 0, 0.5). At their nearest, the two edges' k-points lie 0.24 Å⁻¹ apart. The least direct gap lies at the zone-boundary point k = (0, 0, 0.5). Here k is in the reciprocal axes of the conventional cell."], "on_the_method": {"known_error": "On compounds with a large volume per atom in our tests, it missed measured formation enthalpies by 0.06 eV per atom and volumes by 1.7% on average. Its competing phases and elements may have used any of our builds. Put on one zero, their energies agreed within 0.13 meV per atom in nine of ten, but about one magnetic run in fifty ended in another state."}}, "run_times": {"relaxation_and_ground_state": ["The learned potential PET-MAD, first guess at the structure, which DFT may not use (12 atoms): 12 s on 4 vCPUs (AMD EPYC).", "r²SCAN+rVV10 single point (12 atoms, 3×3×3 k-mesh, spin-polarised): 15 s on 4 vCPUs (Intel Xeon).", "r²SCAN+rVV10 relaxation, 2 runs (12 atoms): 12 s (3×3×3 k-mesh, 6 steps) and 14 s (5×5×5 k-mesh, 2 steps) on 16 vCPUs (Intel Xeon).", "r²SCAN+rVV10 single point with band energies, 2 runs (12 atoms, 3×3×3 k-mesh): 12 s (bands at 77 k-points) and 14 s (bands at 42 k-points) on 16 vCPUs (Intel Xeon).", "r²SCAN+rVV10 single point with band energies (12 atoms, 3×3×3 k-mesh, bands at 27 k-points): 18 s on 4 vCPUs (Intel Xeon).", "Together these used 17 vCPU-minutes."]}}